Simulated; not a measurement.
{"formula": "CsH", "space_group": "Cmcm", "property": "relaxed structure and formation energy", "method": {"name": "r²SCAN+rVV10", "program": "dft", "known_error": "On compounds with a large volume per atom in our tests, it missed measured formation enthalpies by 0.06 eV per atom and volumes by 1.7% on average. Its competing phases and elements may have used any of our builds. Put on one zero, their energies agreed within 0.13 meV per atom in nine of ten, but about one magnetic run in fifty ended in another state."}, "notes": ["A learned potential took the relaxation's first steps, and DFT finished it. No distortion of lower symmetry was looked for, except any that an order of spins or orbitals brings, so the crystal may be unstable against one.", "The hull is built from a list of measured and predicted phases of these elements, in the same method. Most of those were relaxed by a learned potential and then loosely by DFT, which in a few left the potential's cell as it was.", "The formation energy leaves out zero-point energy, which matters with so much hydrogen.", "The formation energy is relative to bcc Cs and H₂ molecules.", "The gap in r²SCAN+rVV10 is typically 20 to 30% too narrow, by our tests."], "caution": "Some of these results are doubtful; see the notes after them.", "structure": {"cell": {"a": 3.911, "b": 11.507, "c": 5.014}, "sites": [["Cs", "4c", 0, 0.1208, 0.25], ["H", "4c", 0, 0.3891, 0.25]], "relaxed_in": "r²SCAN+rVV10", "before_relaxation": {"source": "a calculated one from the Materials Cloud three-dimensional crystals database, as copied in the data set Massive Atomic Diversity", "space_group": "Cmcm", "cell": {"a": 3.879, "b": 11.367, "c": 4.956}, "sites": [["Cs", "4c", 0, 0.1201, 0.25], ["H", "4c", 0, 0.3912, 0.25]]}}, "values": {"formation_energy_eV_per_atom": -0.284, "energy_above_hull_meV_per_atom": 16, "cohesive_energy_eV_per_atom": 1.84, "band_gap_eV": 2.86, "gap_is_direct": false, "least_direct_gap_eV": 2.97, "density_g_per_cm3": 3.94, "volume_Å3_per_atom": 28.2, "magnetic_order": "none", "dimensions_of_bonding": 3, "is_polar": false, "nearest_neighbours_Å": {"Cs–H": 3.09}, "neighbours": {"Cs": "7 H (1 at 3.09, 4 at 3.18 and 2 at 3.31 Å)", "H": "7 Cs (1 at 3.09, 4 at 3.18 and 2 at 3.31 Å)"}, "shortest_distances_of_other_pairs_Å": {"Cs–Cs": 3.74}, "lowest_mixture_of_other_formulas": [{"formula": "Cs6H5", "space_group": "C2/m", "share_of_atoms": 0.917, "formation_energy_eV_per_atom": -0.24, "structure_is_from": "Alexandria"}, {"formula": "H2", "space_group": "I4/mmm", "share_of_atoms": 0.083, "formation_energy_eV_per_atom": -0.004, "structure_is_from": "the Materials Project"}], "energy_above_that_mixture_meV_per_atom": -64}, "measured": ["Measured on CsH (Fm-3m): band gap 4.4 eV (at zero pressure).", "Measured on CsH (Fm-3m): cohesive energy 82 kcal/mol (atomization energy per formula unit).", "Measured on CsH (rock salt, Fm-3m): density 3.42 g/cm³ (direct determination).", "Measured on CsH (Fm-3m): density 3410 kg/m³ (298 K).", "Measured on CsH (B1, Fm-3m): density 3.4 g/cm³.", "Measured on CsH (cubic, Fm-3m): formation enthalpy -50 kJ/mol.", "Measured on CsH (Fm-3m): formation enthalpy -13.48 kcal/mol, or -0.2923 eV/atom (298 K, dissociation pressure).", "Measured on CsH (Fm-3m): formation enthalpy -54.2 kJ/mol (at 298 K, from a table of recommended values).", "Measured on CsH (Fm-3m): volume 32.40 Å³/atom (diffraction)."], "notes_on_the_results": {"notes": ["In a separate calculation of its elastic constants at 0 K, a strain lowered the structure's energy, so it came out mechanically unstable. These values are for it undistorted.", "The crystal lies 16 meV per atom above another structure of this formula, one from the Materials Project in space group Pm-3m. That structure has a formation energy of −0.300 eV per atom and 26.6 Å³ per atom, and is listed with 2 atoms in its primitive cell. On its own mesh of k-points, that structure's gap is 3.1 eV in r²SCAN+rVV10. The Materials Project or the COD lists a sample in that space group.", "Another structure of this formula, a measured one (COD 9008622) in space group Fm-3m, lies 9 meV per atom below the crystal.", "No moments survive from a start with parallel spins.", "The band gap is indirect, from a point near k = (0, 1, 0.43) to a point near k = (0.44, 0, 0). The least direct gap lies at a point near k = (0.47, 0, 0). Here k is in the reciprocal axes of the conventional cell."]}, "run_times": {"relaxation_and_ground_state": ["r²SCAN+rVV10 single point, 2 runs (4 atoms): 6 s (72 k-points, spin-polarised) and 8 s (320 k-points) on 4 vCPUs (AMD EPYC).", "r²SCAN+rVV10 relaxation (4 atoms, 72 k-points, 5 steps): 12 s on 4 vCPUs (AMD EPYC).", "r²SCAN+rVV10 single point with band energies, 3 runs (4 atoms, 72 k-points): from 6 s (bands at 18 k-points) to 9 s (bands at 28 k-points) on 4 vCPUs (AMD EPYC), summing to 23 s.", "Together these used 3.3 vCPU-minutes."]}}